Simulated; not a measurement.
{"formula": "CoPdO2", "space_group": "R-3m", "property": "electric field gradients and quadrupole couplings", "method": {"name": "r²SCAN+U (U = 2.3 eV on Co)", "program": "dft", "known_error": "In our tests on 74 crystals, none a known magnet or with a U, 83 quadrupole couplings lay typically 10% from the measured ones, but small ones can be far off, and in four salts with nearly degenerate d orbitals Fe's Mössbauer splittings were mostly 1.6 to 3 times too large."}, "notes": ["The gradients are for atoms at rest. Vzz is the tensor's principal value of largest size. A coupling is the size of eQVzz/h, for the isotope's tabulated quadrupole moment Q (Stone, IAEA, INDC(NDS)-0833, 2021)."], "caution": "Some of these results are doubtful; see the notes after them.", "values": {"sites": {"Co": {"Vzz_1e21_V_per_m2": 1.21, "asymmetry": 0.0, "Vzz_axis": "along c", "isotope": "59Co", "quadrupole_coupling_size_MHz": 12.3, "highest_NQR_line_MHz": 2.64}, "Pd": {"Vzz_1e21_V_per_m2": null}, "O": {"Vzz_1e21_V_per_m2": 3.5, "asymmetry": 0.0, "isotope": "17O", "quadrupole_coupling_size_MHz": 2.17, "highest_NQR_line_MHz": 0.65}}}, "structure": {"cell": {"a": 2.829, "c": 17.763}, "sites": [["Co", "3a", 0, 0, 0], ["Pd", "3b", 0, 0, 0.5], ["O", "6c", 0, 0, 0.3877]], "relaxed_in": "r²SCAN+U (U = 2.3 eV on Co)", "starting_structure": "a calculated one from the Materials Project"}, "ground_state": {"method": "r²SCAN+U", "program": "dft", "energy_above_hull_meV_per_atom": 0, "magnetic_order": "none"}, "notes_on_the_results": {"notes": ["In 10²¹ V/m², Vzz comes out as +4.45 (asymmetry 0.00) at Pd. That isn't given as a value, since it's what is left of large parts that cancel, on which our codes have disagreed.", "By Löwdin's projections, Co's d orbitals hold 7.29 electrons, and dxy + dx²−y² − (dxz + dyz)/2 − dz² is −0.06, with z along the axis of Vzz. These counts move charge from anions to cations, so they compare only between sites with like neighbours, and to about 0.03 electron. A positive imbalance makes Vzz more positive, but uneven p orbitals, which aren't counted, often outweigh it.", "At O, a coarser mesh of k-points may change the gradient by up to a quarter, or by 0.04 × 10²¹ V/m² where it is small.", "The remaining notes are on the crystal's structure and ground state.", "The crystal comes out as a metal with its U, which suits insulators: a U favours moments, and an order of charges or orbitals that would open a gap can be missed."]}, "run_times": {"this_property": ["r²SCAN+U single point with electric field gradients (4 atoms, 25,600 k-points): 21 s on 16 vCPUs (AMD EPYC).", "r²SCAN+U single point with electric field gradients (4 atoms, 10,800 k-points): 22 s on 4 vCPUs (AMD EPYC).", "r²SCAN+U single point (4 atoms, 5,776 k-points): 43 s on 4 vCPUs (Intel Xeon).", "Together these used 9.9 vCPU-minutes."]}}